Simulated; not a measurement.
{"series": "Crystals in I4/mmm with 2 H, 1 Pd and 2 X in the primitive cell: Hall coefficients", "what_changes": "the element X, and at times its site or the structure's type", "about": "These values are gathered from the members' own records, and the series may have further members that aren't given here. A pair of members is compared in the methods that have both. The methods disagree on it if two put it in opposite orders, each by more than any stated margin, and it's otherwise too close to tell if one is within that margin. Signs are counted likewise. A percentage is null where the mean size is within the margin. Agreement between methods doesn't show that they're right.", "quantities": [{"quantity": "the mean weak-field Hall coefficient at 295 K, for equal mean free paths, in 1e-10 m³/C", "methods_and_checks": ["Plane-wave PAW DFT, on perfect crystals at zero pressure, some of which may really be disordered, or stable only at another pressure or temperature. The main method is r²SCAN. Every method takes the main one's 0 K lattice. The transport is semiclassical, and the scattering isn't calculated: all states are assumed to have equal paths. The mean is a third of the Hall tensor's trace, and is negative for electrons. Our Hall coefficients missed their lab check, which was fixed beforehand for equal paths. In 15 nonmagnetic compounds at room temperature, two of them silicides and none an aluminide, the main method's differed from the measured ones by a median 59%, with one sign wrong, and 5 of 14 elements' signs were wrong too. For equal times the compounds' differed by 57%, with no sign wrong. With the phonons' own scattering they differed by 39%, with no sign wrong, in the 14 that gave a value. Most of the measurements are of films or were read off figures, and three doubtful ones were left out. Other studies of three of our worst misses, which we looked for only afterwards, differ from those used by up to tenfold and lie nearer to ours, so these figures may overstate our errors up to twofold."], "members": [{"member": "Li2PdH2 (I4/mmm)", "note": "In r²SCAN its ρλ differs 18-fold between directions, so a polycrystal's Hall coefficient can lie far from this mean.", "r²SCAN": -6.05, "PBEsol": -5.39, "LAK": -7.33, "HSE06": -6.54, "r²SCAN with spin–orbit coupling": -5.95}, {"member": "Na2PdH2 (I4/mmm)", "note": "In r²SCAN its ρλ differs 11-fold between directions, so a polycrystal's Hall coefficient can lie far from this mean.", "r²SCAN": -89.1, "PBEsol": -25.5, "LAK": -169.0, "HSE06": -139.0, "r²SCAN with spin–orbit coupling": -82.8}, {"member": "Zr2PdH2 (I4/mmm)", "note": "In HSE06 the program warned of a possible lower state, with a gap or unpaired spins, though true metals can get that warning too. None was searched for. In r²SCAN its bands' parts of the mean Hall coefficient for equal paths nearly cancel, so unequal scattering could change even its sign.", "r²SCAN": -0.808, "PBEsol": -0.819, "LAK": -0.632, "HSE06": -0.696, "r²SCAN with spin–orbit coupling": -0.868}, {"member": "Hf2PdH2 (I4/mmm)", "note": "In HSE06 the program warned of a possible lower state, with a gap or unpaired spins, though true metals can get that warning too. None was searched for. For a field along at least one axis, the Hall coefficient's sign depends on the scattering.", "r²SCAN": -0.905, "PBEsol": -0.912, "LAK": -0.79, "HSE06": -0.734, "r²SCAN with spin–orbit coupling": -1.08}], "agreement": {"margin": 0.05, "all methods": {"on_each_member's_sign": {"agree": 4, "disagree": 0}, "on_each_pair's_order": {"agree": 5, "disagree": 0, "too_close_to_tell": 1}}, "PBEsol against r²SCAN": {"on_each_member's_sign": {"agree": 4, "disagree": 0}, "on_each_pair's_order": {"agree": 6, "disagree": 0}, "mean_difference": 16.1, "mean_absolute_difference_as_percent_of_the_mean_size": 66.4, "mean_absolute_difference_in_changes_between_members_as_percent_of_their_mean_size": 70.9}, "LAK against r²SCAN": {"on_each_member's_sign": {"agree": 4, "disagree": 0}, "on_each_pair's_order": {"agree": 6, "disagree": 0}, "mean_difference": -20.2, "mean_absolute_difference_as_percent_of_the_mean_size": 84.1, "mean_absolute_difference_in_changes_between_members_as_percent_of_their_mean_size": 89.5}, "HSE06 against r²SCAN": {"on_each_member's_sign": {"agree": 4, "disagree": 0}, "on_each_pair's_order": {"agree": 5, "disagree": 0, "too_close_to_tell": 1}, "mean_difference": -12.5, "mean_absolute_difference_as_percent_of_the_mean_size": 52.3, "mean_absolute_difference_in_changes_between_members_as_percent_of_their_mean_size": 55.9}, "r²SCAN with spin–orbit coupling against r²SCAN": {"on_each_member's_sign": {"agree": 4, "disagree": 0}, "on_each_pair's_order": {"agree": 6, "disagree": 0}, "mean_difference": 1.54, "mean_absolute_difference_as_percent_of_the_mean_size": 6.8, "mean_absolute_difference_in_changes_between_members_as_percent_of_their_mean_size": 7.3}}}, {"quantity": "the mean weak-field Hall coefficient at 295 K, for equal relaxation times, in 1e-10 m³/C", "methods_and_checks": ["Plane-wave PAW DFT, on perfect crystals at zero pressure, some of which may really be disordered, or stable only at another pressure or temperature. The main method is r²SCAN. Every method takes the main one's 0 K lattice. The transport is semiclassical, and the scattering isn't calculated: all states are assumed to have equal times. The mean is a third of the Hall tensor's trace, and is negative for electrons. Our Hall coefficients missed their lab check, which was fixed beforehand for equal paths. In 15 nonmagnetic compounds at room temperature, two of them silicides and none an aluminide, the main method's differed from the measured ones by a median 59%, with one sign wrong, and 5 of 14 elements' signs were wrong too. For equal times the compounds' differed by 57%, with no sign wrong. With the phonons' own scattering they differed by 39%, with no sign wrong, in the 14 that gave a value. Most of the measurements are of films or were read off figures, and three doubtful ones were left out. Other studies of three of our worst misses, which we looked for only afterwards, differ from those used by up to tenfold and lie nearer to ours, so these figures may overstate our errors up to twofold."], "members": [{"member": "Li2PdH2 (I4/mmm)", "note": "In r²SCAN its ρλ differs 18-fold between directions, so a polycrystal's Hall coefficient can lie far from this mean.", "r²SCAN": -4.87, "PBEsol": -4.62, "LAK": -5.24, "HSE06": -3.9, "r²SCAN with spin–orbit coupling": -4.85}, {"member": "Na2PdH2 (I4/mmm)", "note": "In r²SCAN its ρλ differs 11-fold between directions, so a polycrystal's Hall coefficient can lie far from this mean.", "r²SCAN": -70.6, "PBEsol": -22.8, "LAK": -149.0, "HSE06": -107.0, "r²SCAN with spin–orbit coupling": -66.8}, {"member": "Zr2PdH2 (I4/mmm)", "note": "In HSE06 the program warned of a possible lower state, with a gap or unpaired spins, though true metals can get that warning too. None was searched for. In r²SCAN its bands' parts of the mean Hall coefficient for equal paths nearly cancel, so unequal scattering could change even its sign.", "r²SCAN": -0.451, "PBEsol": -0.46, "LAK": -0.411, "HSE06": -0.353, "r²SCAN with spin–orbit coupling": -0.454}, {"member": "Hf2PdH2 (I4/mmm)", "note": "In HSE06 the program warned of a possible lower state, with a gap or unpaired spins, though true metals can get that warning too. None was searched for. For a field along at least one axis, the Hall coefficient's sign depends on the scattering.", "r²SCAN": -0.491, "PBEsol": -0.546, "LAK": -0.376, "HSE06": -0.322, "r²SCAN with spin–orbit coupling": -0.659}], "agreement": {"margin": 0.05, "all methods": {"on_each_member's_sign": {"agree": 4, "disagree": 0}, "on_each_pair's_order": {"agree": 5, "disagree": 0, "too_close_to_tell": 1}}, "PBEsol against r²SCAN": {"on_each_member's_sign": {"agree": 4, "disagree": 0}, "on_each_pair's_order": {"agree": 5, "disagree": 0, "too_close_to_tell": 1}, "mean_difference": 12.0, "mean_absolute_difference_as_percent_of_the_mean_size": 63.0, "mean_absolute_difference_in_changes_between_members_as_percent_of_their_mean_size": 66.9}, "LAK against r²SCAN": {"on_each_member's_sign": {"agree": 4, "disagree": 0}, "on_each_pair's_order": {"agree": 5, "disagree": 0, "too_close_to_tell": 1}, "mean_difference": -19.7, "mean_absolute_difference_as_percent_of_the_mean_size": 103.3, "mean_absolute_difference_in_changes_between_members_as_percent_of_their_mean_size": 109.8}, "HSE06 against r²SCAN": {"on_each_member's_sign": {"agree": 4, "disagree": 0}, "on_each_pair's_order": {"agree": 5, "disagree": 0, "too_close_to_tell": 1}, "mean_difference": -8.79, "mean_absolute_difference_as_percent_of_the_mean_size": 49.3, "mean_absolute_difference_in_changes_between_members_as_percent_of_their_mean_size": 52.2}, "r²SCAN with spin–orbit coupling against r²SCAN": {"on_each_member's_sign": {"agree": 4, "disagree": 0}, "on_each_pair's_order": {"agree": 5, "disagree": 0, "too_close_to_tell": 1}, "mean_difference": 0.912, "mean_absolute_difference_as_percent_of_the_mean_size": 5.2, "mean_absolute_difference_in_changes_between_members_as_percent_of_their_mean_size": 5.6}}}, {"quantity": "the transverse magnetoresistance at 295 K, in 10 T and for a path of 10 nm, in %", "methods_and_checks": ["Plane-wave PAW DFT, on perfect crystals at zero pressure, some of which may really be disordered, or stable only at another pressure or temperature. The main method is r²SCAN. Every method takes the main one's 0 K lattice. The transport is semiclassical, and the scattering isn't calculated: all states are assumed to have equal paths. It's a mean over three axes at right angles, and has no lab check."], "members": [{"member": "Li2PdH2 (I4/mmm)", "r²SCAN": 0.93, "PBEsol": 1.0, "LAK": 0.9, "HSE06": 0.87, "r²SCAN with spin–orbit coupling": 0.93}, {"member": "Na2PdH2 (I4/mmm)", "r²SCAN": 2.3, "PBEsol": 1.3, "LAK": 3.0, "HSE06": 2.7, "r²SCAN with spin–orbit coupling": 2.2}, {"member": "Zr2PdH2 (I4/mmm)", "note": "In HSE06 the program warned of a possible lower state, with a gap or unpaired spins, though true metals can get that warning too. None was searched for.", "r²SCAN": 1.2, "PBEsol": 1.2, "LAK": 1.2, "HSE06": 1.2, "r²SCAN with spin–orbit coupling": 1.1}, {"member": "Hf2PdH2 (I4/mmm)", "note": "In HSE06 the program warned of a possible lower state, with a gap or unpaired spins, though true metals can get that warning too. None was searched for.", "r²SCAN": 1.1, "PBEsol": 1.1, "LAK": 1.0, "HSE06": 1.0, "r²SCAN with spin–orbit coupling": 0.86}], "agreement": {"margin": 0.01, "all methods": {"on_each_member's_sign": {"agree": 4, "disagree": 0}, "on_each_pair's_order": {"agree": 5, "disagree": 1}}, "PBEsol against r²SCAN": {"on_each_member's_sign": {"agree": 4, "disagree": 0}, "on_each_pair's_order": {"agree": 6, "disagree": 0}, "mean_difference": -0.232, "mean_absolute_difference_as_percent_of_the_mean_size": 19.3, "mean_absolute_difference_in_changes_between_members_as_percent_of_their_mean_size": 76.2}, "LAK against r²SCAN": {"on_each_member's_sign": {"agree": 4, "disagree": 0}, "on_each_pair's_order": {"agree": 6, "disagree": 0}, "mean_difference": 0.143, "mean_absolute_difference_as_percent_of_the_mean_size": 15.0, "mean_absolute_difference_in_changes_between_members_as_percent_of_their_mean_size": 57.7}, "HSE06 against r²SCAN": {"on_each_member's_sign": {"agree": 4, "disagree": 0}, "on_each_pair's_order": {"agree": 6, "disagree": 0}, "mean_difference": 0.06, "mean_absolute_difference_as_percent_of_the_mean_size": 10.1, "mean_absolute_difference_in_changes_between_members_as_percent_of_their_mean_size": 37.1}, "r²SCAN with spin–orbit coupling against r²SCAN": {"on_each_member's_sign": {"agree": 4, "disagree": 0}, "on_each_pair's_order": {"agree": 5, "disagree": 1}, "mean_difference": -0.11, "mean_absolute_difference_as_percent_of_the_mean_size": 8.0, "mean_absolute_difference_in_changes_between_members_as_percent_of_their_mean_size": 17.1}}}]}